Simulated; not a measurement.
{"formula": "Hf4Co3Ru", "space_group": "I4/mmm", "property": "relaxed structure and formation energy", "method": {"name": "r²SCAN", "program": "our DFT code", "known_error": "On magnetic metals in our tests, it missed measured formation enthalpies by 0.08 eV per atom and volumes by 2% on average. Its competing phases and elements may have used any of our builds. Put on one zero, their energies agreed within 0.13 meV per atom in nine of ten, but about one magnetic run in fifty ended in another state."}, "notes": ["A learned potential took the relaxation's first steps, and DFT finished it. No distortion of lower symmetry was looked for, except any that an order of spins or orbitals brings, so the crystal may be unstable against one.", "The values with spin–orbit coupling rest on a further run, with no atom moved and the spins started along c. All the others leave it out. In our tests on six compounds, our DFT code and VASP differed by 0.01 eV per atom on average in the coupling's effect on the formation energy.", "The hull is built from a list of measured and predicted phases of these elements, in the same method. Most of those were relaxed by a learned potential and then loosely by DFT, which in a few left the potential's cell as it was.", "In our tests the cohesive energies of 22 transition metals missed by 0.4 eV per atom on average, and a compound carries its elements' errors in proportion.", "The states at the Fermi level are averaged over about 0.1 eV.", "A label such as Co1 counts that element's sites, in the structure's order.", "The formation energy is relative to hcp Hf, ferromagnetic fcc Co (lower in r²SCAN than its usual form) and hcp Ru.", "Our list of phases has no other structure of this formula, so none was compared.", "r²SCAN puts the magnetic metals Cr, Fe and Co too low in energy beside many of their compounds, so one that has been made can seem unstable, most of all where that element is among its competing phases. In our tests, the formation energies of CoSb, Co₂P, Zr₂Co, HfCo₂, FeGe, FeSi and Cr₃Si lay about 0.1 to 0.2 eV per atom above measured ones, but those of Pt's alloys with Cr or Fe (CrPt₃, FePt, FePt₃ and Fe₃Pt) lay about as far below.", "r²SCAN can give a metal moments that are too large, or that the real one lacks, and can choose the wrong order."], "structure": {"cell": {"a": 4.508, "c": 12.757}, "sites": [["Hf", "8g", 0, 0.5, 0.1262], ["Co", "2a", 0, 0, 0], ["Co", "4e", 0, 0, 0.2491], ["Ru", "2b", 0, 0, 0.5]], "relaxed_in": "r²SCAN", "before_relaxation": {"source": "a calculated one from the Alexandria database", "space_group": "I4/mmm", "cell": {"a": 4.5, "c": 12.706}, "sites": [["Hf", "8g", 0, 0.5, 0.127], ["Co", "2a", 0, 0, 0], ["Co", "4e", 0, 0, 0.2496], ["Ru", "2b", 0, 0, 0.5]]}}, "values": {"formation_energy_eV_per_atom": -0.504, "energy_above_hull_meV_per_atom": 21, "cohesive_energy_eV_per_atom": 6.24, "band_gap_eV": 0.0, "states_at_fermi_level_per_eV_per_atom": 0.43, "unenhanced_sommerfeld_coefficient_mJ_per_K2_per_mol_of_atoms": 1.02, "density_g_per_cm3": 12.71, "volume_Å3_per_atom": 16.2, "magnetic_order": "ferromagnetic", "kind_of_order_is_decided_in_this_method": true, "net_moment_μB_per_formula_unit": 3.05, "formation_energy_with_spin_orbit_eV_per_atom": -0.515, "band_gap_with_spin_orbit_eV": 0.0, "states_at_fermi_level_with_spin_orbit_per_eV_per_atom": 0.44, "dimensions_of_bonding": 3, "is_polar": false, "nearest_neighbours_Å": {"Hf–Co": 2.75, "Hf–Ru": 2.77}, "neighbours": {"Hf": "6 Co (2 at 2.75, 2 at 2.76 and 2 at 2.77 Å), 2 Ru at 2.77 Å and 6 Hf (1 at 3.16, 4 at 3.19 and 1 at 3.22 Å)", "Co1": "8 Hf at 2.77 Å, 2 Co at 3.18 Å and 4 Ru at 3.19 Å", "Co2": "8 Hf (4 at 2.75 and 4 at 2.76 Å), 5 Co (1 at 3.18 and 4 at 3.19 Å) and 1 Ru at 3.20 Å", "Ru": "8 Hf at 2.77 Å and 6 Co (4 at 3.19 and 2 at 3.20 Å)"}, "lowest_mixture_of_other_formulas": [{"formula": "HfCo", "space_group": "Pm-3m", "share_of_atoms": 0.75, "formation_energy_eV_per_atom": -0.412, "structure_is_from": "the Materials Project"}, {"formula": "HfRu", "space_group": "Pm-3m", "share_of_atoms": 0.25, "formation_energy_eV_per_atom": -0.864, "structure_is_from": "the Materials Project"}], "energy_above_that_mixture_meV_per_atom": 21}, "run_times": {"relaxation_and_ground_state": ["The learned potential PET-OMat, first guess at the structure, which DFT may not use (8 atoms): 13 s on 4 vCPUs (AMD EPYC).", "Our DFT code, r²SCAN single point, 11 runs: from 7 s (8 atoms, 243 k-points, light settings) to 66 s (16 atoms, 128 k-points, spin-polarised, light settings) on 4 vCPUs, summing to 5.3 min.", "Our DFT code, r²SCAN single point, 5 runs (16 atoms, spin-polarised): from 8 s (128 k-points, light settings) to 70 s (384 k-points) on 16 vCPUs, summing to 2.0 min.", "Our DFT code, r²SCAN relaxation, 3 runs (spin-polarised): from 16 s (8 atoms, 288 k-points, 5 steps) to 48 s (8 atoms, 800 k-points, 4 steps) on 16 vCPUs, summing to 82 s.", "Our DFT code, r²SCAN single point with band energies (8 atoms, 800 k-points, bands at 174 k-points, spin-polarised): 22 s on 16 vCPUs (AMD EPYC).", "Our DFT code, r²SCAN single point with density of states (8 atoms, 147 k-points, 1,176-point k-mesh for the density of states, spin-polarised): 30 s on 16 vCPUs (Intel Xeon).", "Our DFT code, r²SCAN+SOC single point with density of states (8 atoms, 147 k-points, 1,176-point k-mesh for the density of states): 27 s on 16 vCPUs (Intel Xeon).", "Together these used 97 vCPU-minutes."]}}